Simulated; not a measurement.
{"formula": "Ca2Au3ZnSi4", "space_group": "P-4m2", "property": "orbital make-up of the electronic states", "method": {"name": "r²SCAN, with Löwdin's projections of the states", "program": "our DFT code", "known_error": "In our tests on 61 crystals, our DFT code and VASP agreed within 0.05 eV on a centre and 1 point on a share nine times in ten, but another choice of orbitals often changes a share by 10 to 60% of itself, and typically moves a centre by 0.1 eV, or by 0.3 for an early metal's d and 0.7 for a metal's p."}, "notes": ["Our DFT code projects the states on free atoms' orbitals, made orthogonal by Löwdin's method, and our own script averages over energy, so counts and shares are approximate.", "A shell's centre is the mean energy of the middle 80% of its filled states, over all its element's atoms, and its marks are the means around their 10% and 90% points. Its count includes its share of the bonds, so a formally empty shell has one too.", "In our tests against measurement (in arXiv:1505.05245 and arXiv:2007.11150), r²SCAN put the d states of Zn and Cd 1.6 to 3.2 eV too high.", "Energies are from the Fermi level, and states are counted down to −12 eV, or −17 for Zn 3d and Si 3p. A shell may have gaps between its marks, so its centre is a mean and needn't be a level. Weight in a distant band can pull a mark far out, and the centre too.", "Densities of states are of both spins, and are converged to about 5%, except beside narrow peaks and in dips. Those at the Fermi level are averaged over about 0.1 eV, so beside a steep edge they take in its tail.", "The rest of the states lies in shells that aren't named, such as most elements' outer s, or in no orbital, as between the atoms. Most metals' empty p shells aren't projected on, so their neighbours' counts and shares take in part of that weight.", "The empty d shell of Ca is projected on for the shares, and not for the counts.", "The d shell of Ca is wide enough to take in part of the neighbours' states, so its weight at the Fermi level can be too high.", "These states are calculated without spin–orbit coupling, which would split Au 5d."], "structure": {"cell": {"a": 4.135, "c": 10.843}, "sites": [["Ca", "2g", 0, 0.5, 0.2425], ["Au", "1a", 0, 0, 0], ["Au", "2g", 0, 0.5, 0.6373], ["Zn", "1b", 0.5, 0.5, 0], ["Si", "1c", 0.5, 0.5, 0.5], ["Si", "1d", 0, 0, 0.5], ["Si", "2g", 0, 0.5, 0.8626]], "relaxed_in": "r²SCAN", "starting_structure": "a calculated one from the Alexandria database"}, "values": {"filled_shells": {"Au 5d": {"electrons_per_atom": 9.6, "centre_eV": -5.83, "lower_mark_eV": -7.2, "upper_mark_eV": -3.8}, "Zn 3d": {"electrons_per_atom": 10.0, "centre_eV": -7.68, "lower_mark_eV": -8.0, "upper_mark_eV": -7.1}, "Si 3p": {"electrons_per_atom": 3.4, "centre_eV": -3.55, "lower_mark_eV": -7.6, "upper_mark_eV": -0.7}}, "states_at_the_fermi_level_per_eV_per_atom": 0.26, "mean_states_per_eV_per_atom_in_ranges_from_the_fermi_level": {"−1.5 to 0 eV": 0.39, "−0.3 to 0 eV": 0.29, "0 to 0.3 eV": 0.23, "0 to 1.5 eV": 0.21}, "shares_at_the_fermi_level_percent": {"Si 3p": 54, "Ca 3d": 13, "Au 5d": 11, "Zn 3d": 1, "the rest": 21}, "states_at_the_fermi_level_per_eV_per_atom_of_its_element": {"Ca 3d": 0.17, "Au 5d": 0.094, "Zn 3d": 0.014, "Si 3p": 0.34}}, "ground_state": {"method": "r²SCAN", "program": "our DFT code", "energy_above_hull_meV_per_atom": 36, "magnetic_order": "none"}, "notes_on_the_results": {"notes": ["Within 1.5 eV of the Fermi level the density of states, per eV and atom and averaged over about 0.1 eV, is highest (0.48) at −1.35 eV. Within 1.5 eV of the Fermi level it is lowest (0.11) at +1.30 eV."]}, "run_times": {"this_property": ["Our DFT code, r²SCAN single point with density of states, 2 runs (10 atoms, 324 k-points, 1,536-point k-mesh for the density of states): 26 s each on 16 vCPUs (AMD EPYC).", "Of these, the runs added for the analysis of the shells (methods run: r²SCAN) used 6.9 vCPU-minutes.", "Of these, the runs added for the analysis of the Fermi level (methods run: r²SCAN) used 6.9 vCPU-minutes.", "A calculation may also rest on runs that weren't added for it."]}}